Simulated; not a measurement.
{"guest": "Al", "face": "Mo(111)", "about": "Al in place of Mo, from the face inwards. That bears on whether it gathers at the face of a growing film of Mo, or is buried in it. The face was cut from the crystal with a = 3.15 Å.", "method": "Plane-wave PAW DFT in VASP 6.6.1, with its usual datasets at 450 eV. rev-vdW-DF2 made the structures, from the proposals of the learned potential PET-MAD. RPBE, BEEF-vdW and r²SCAN+rVV10 are single points on those, with all lengths scaled to each one's own lattice. The face is an ideal one, in a small cell with no other defect, and energies are electronic unless they say otherwise. The slab is Mo36, 9.7 Å thick with its lowest 9 atoms held, in a cell of 0.52 nm² by 23.5 Å. Its k-mesh is 3×3 for structures and 5×5 for energies, which are extrapolated from a Gaussian smearing of 0.2 eV, and have a dipole correction. The slab's runs have no spin, and each state was tested for a magnet from one start in rev-vdW-DF2. As the clean slab relaxed, an atom moved by 0.34 Å from the ideal cut. Against rev-vdW-DF2's, lengths are +0.9% in RPBE, +0.6% in BEEF-vdW, +0.0% in r²SCAN+rVV10. The guest is counted from solid Al, and the atom that it replaces from solid Mo.", "search": "One Mo atom was replaced in each of 4 of its planes. At each site, PET-MAD relaxed 32 starts up to 1.5 Å off the site, and DFT the lowest one or two that stayed within 2.4 Å of it and left the other atoms on theirs. Any structure in which whole planes of the film had slid was set aside, even if lower, since these values are for the unfaulted film. The guest may be lower between the atoms, on top of the face, or where a neighbour has filled the site, none of which is sought here, and nor is any barrier.", "known_errors": ["Our check against measurements, mostly quoted ones, had only lone atoms in pure metals, with no halogen and only two on a lattice site. It added the interstitials' zero-point energies. For the deepest H's energy against the enthalpy of solution in the bulk, in 14 cases (H), rev-vdW-DF2 was off by a mean 0.11 eV (24% of their mean size), and by 21% in the changes between them, which met our mark. The first figure is 42% in RPBE, 52% in BEEF-vdW and 23% in r²SCAN+rVV10. For the face's state against the deepest, beside the enthalpy of segregation, in 15 cases (C, S, Si and H), rev-vdW-DF2 was off by a mean 0.29 eV (23% of their mean size), and by 56% in the changes between them, which missed our mark. The first figure is 25% in RPBE, 25% in BEEF-vdW and 30% in r²SCAN+rVV10. Those on a lattice site were off by 0.70 eV (50%) and 0.75 eV (79%), against measurements that we had marked beforehand as weak.", "In random samples, the differences between a case's states and tops moved by a mean 0.01 eV (1% of their mean size) and at most 0.10 eV, in 174 cases, with two more k-points each way in rev-vdW-DF2. Lone atoms' formation energies then moved by a mean 0.01 eV (1% of their mean size) and at most 0.14 eV, in 171 cases. The Bader charges' grid wasn't tested.", "Our DFT code, a second code with its own datasets, differed on the energies between states and tops by a mean 0.02 eV (1% of their mean size) and at most 0.14 eV, in 122 cases, and in r²SCAN+rVV10 by a mean 0.02 eV (1% of their mean size) and at most 0.15 eV, in 122 cases. It didn't repeat the formation energies.", "On lattice sites, a larger slab moved those differences in rev-vdW-DF2 by a mean 0.11 eV (13% of their mean size) and at most 0.53 eV, in 18 cases, and the formation energies by a mean 0.09 eV (5% of their mean size) and at most 0.59 eV, in 20 cases.", "Between the atoms, a larger slab moved those differences in rev-vdW-DF2 by a mean 0.08 eV (4% of their mean size) and at most 0.37 eV, in 9 cases, and the formation energies by a mean 0.05 eV (4% of their mean size) and at most 0.20 eV, in 9 cases.", "With three times the starts, on the same potential, 1 of 119 states and 1 of 15 tops were new or over 0.05 eV lower."], "sites": [{"site_under_the_outermost_atoms_Å": 0.0, "the_guest_lies": "in the site", "formation_energy_eV": {"rev-vdW-DF2": -1.35, "RPBE": -1.17, "BEEF-vdW": -1.22, "r²SCAN+rVV10": -1.36, "range": "0.19 eV, 15% of their mean size", "signs": "agree"}, "energy_over_that_at_5.2_Å_eV": {"rev-vdW-DF2": -1.27, "RPBE": -1.07, "BEEF-vdW": -1.09, "r²SCAN+rVV10": -1.25, "range": "0.20 eV, 17% of their mean size", "signs": "agree"}, "in_rev-vdW-DF2": {"move_off_the_site_Å": 0.15, "height_over_the_clean_face's_outermost_atoms_Å": 0.15, "nearest_neighbours_Å": {"Mo": [2.66, 2.76, 2.76, 2.76, 2.99, 2.99, 2.99]}, "bader_charge_e": 0.5, "largest_move_of_a_film_atom_Å": 0.07, "it_and_its_neighbours_Å": "Al 0.00 0.00 0.15; Mo 0.00 0.00 -2.50; Mo 1.31 -2.26 -0.73; Mo -2.62 0.00 -0.73; Mo 1.31 2.27 -0.73; Mo -1.25 -2.17 -1.49; Mo 2.50 0.00 -1.49; Mo -1.25 2.17 -1.49"}}, {"site_under_the_outermost_atoms_Å": 0.7, "the_guest_lies": "in the site", "formation_energy_eV": {"rev-vdW-DF2": -0.71, "RPBE": -0.7, "BEEF-vdW": -0.73, "r²SCAN+rVV10": -0.81, "range": "0.11 eV, 15% of their mean size", "signs": "agree"}, "energy_over_that_at_5.2_Å_eV": {"rev-vdW-DF2": -0.63, "RPBE": -0.6, "BEEF-vdW": -0.6, "r²SCAN+rVV10": -0.7, "range": "0.10 eV, 16% of their mean size", "signs": "agree"}, "in_rev-vdW-DF2": {"move_off_the_site_Å": 0.08, "height_over_the_clean_face's_outermost_atoms_Å": -0.65, "nearest_neighbours_Å": {"Mo": [2.72, 2.72, 2.72, 2.72, 2.73, 2.73, 2.78, 3.1, 3.1, 3.1]}, "bader_charge_e": 0.72, "largest_move_of_a_film_atom_Å": 0.08, "it_and_its_neighbours_Å": "Al 0.00 0.00 -0.65; Mo 2.65 0.00 0.00; Mo -1.32 2.29 0.00; Mo -1.32 -2.29 0.00; Mo 1.30 -2.25 -1.46; Mo 1.30 2.25 -1.46; Mo -2.60 0.00 -1.46; Mo 0.00 0.00 -3.43; Mo -1.26 -2.19 -2.44; Mo 2.52 0.00 -2.44; Mo -1.26 2.19 -2.44"}}, {"site_under_the_outermost_atoms_Å": 2.5, "the_guest_lies": "in the site", "formation_energy_eV": {"rev-vdW-DF2": -0.05, "RPBE": -0.09, "BEEF-vdW": -0.1, "r²SCAN+rVV10": -0.11, "range": "0.06 eV, of values near zero", "signs": "agree"}, "energy_over_that_at_5.2_Å_eV": {"rev-vdW-DF2": 0.03, "RPBE": 0.01, "BEEF-vdW": 0.03, "r²SCAN+rVV10": 0.0, "range": "0.03 eV, of values near zero", "signs": "too near zero to tell"}, "in_rev-vdW-DF2": {"move_off_the_site_Å": 0.06, "height_over_the_clean_face's_outermost_atoms_Å": -2.51, "nearest_neighbours_Å": {"Mo": [2.59, 2.7, 2.74, 2.74, 2.74, 2.8, 2.8, 2.8, 3.08, 3.08, 3.08, 3.08, 3.09, 3.09]}, "bader_charge_e": 1.17, "largest_move_of_a_film_atom_Å": 0.08, "it_and_its_neighbours_Å": "Al 0.00 0.00 -2.51; Mo 0.00 0.00 0.08; Mo 0.00 0.00 -5.20; Mo 1.30 2.26 -3.37; Mo -2.60 0.00 -3.37; Mo 1.30 -2.26 -3.37; Mo -1.29 2.23 -1.43; Mo 2.58 0.00 -1.43; Mo -1.29 -2.23 -1.43; Mo 1.27 2.19 -0.75; Mo -2.53 0.00 -0.75; Mo 1.26 -2.19 -0.75; Mo -1.27 2.21 -4.25; Mo 2.55 0.00 -4.25; Mo -1.27 -2.21 -4.25"}}, {"site_under_the_outermost_atoms_Å": 5.2, "the_guest_lies": "in the site", "formation_energy_eV": {"rev-vdW-DF2": -0.08, "RPBE": -0.09, "BEEF-vdW": -0.13, "r²SCAN+rVV10": -0.11, "range": "0.05 eV, 49% of their mean size", "signs": "agree"}, "in_rev-vdW-DF2": {"move_off_the_site_Å": 0.05, "height_over_the_clean_face's_outermost_atoms_Å": -5.14, "nearest_neighbours_Å": {"Mo": [2.69, 2.71, 2.75, 2.75, 2.75, 2.77, 2.77, 2.77, 3.1, 3.1, 3.1, 3.2, 3.2, 3.2]}, "bader_charge_e": 0.95, "largest_move_of_a_film_atom_Å": 0.04, "it_and_its_neighbours_Å": "Al 0.00 0.00 -5.14; Mo 0.00 0.00 -7.84; Mo 0.00 0.00 -2.43; Mo 2.61 0.00 -4.27; Mo -1.31 2.26 -4.27; Mo -1.31 -2.26 -4.27; Mo 1.29 -2.24 -6.13; Mo -2.58 0.00 -6.13; Mo 1.29 2.24 -6.13; Mo -2.54 0.00 -3.37; Mo 1.27 -2.20 -3.37; Mo 1.27 2.20 -3.37; Mo -1.28 -2.22 -7.06; Mo 2.56 0.00 -7.06; Mo -1.28 2.22 -7.06"}}], "run_times": ["rev-vdW-DF2 single points on a crystal at several volumes in VASP, 2 runs (1 atoms): 353 to 364 s each on 16 vCPUs (AMD EPYC).", "RPBE single points on a crystal at several volumes in VASP, 2 runs (1 atoms): 19 to 25 s each on 16 vCPUs (AMD EPYC).", "BEEF-vdW single points on a crystal at several volumes in VASP, 2 runs (1 atoms): 347 to 420 s each on 16 vCPUs (AMD EPYC).", "r²SCAN+rVV10 single points on a crystal at several volumes in VASP, 2 runs (1 atoms): 94 to 100 s each on 16 vCPUs (AMD EPYC).", "a search with the learned potential PET-MAD, 5 runs (36 atoms): 30 to 39 s each on 16 vCPUs (AMD EPYC).", "rev-vdW-DF2 relaxation of a slab in VASP, with the learned potential PET-MAD choosing the steps, 6 runs (36 atoms): 427 to 887 s each on 16 vCPUs (AMD EPYC, Intel Xeon).", "rev-vdW-DF2 single point on a slab in VASP, with Bader's charges by critic2, 5 runs (36 atoms): 460 to 815 s each on 16 vCPUs (AMD EPYC, Intel Xeon).", "RPBE, BEEF-vdW and r²SCAN+rVV10 single points on a slab in VASP, 5 runs (36 atoms): 1,402 to 2,607 s each on 16 vCPUs (AMD EPYC, Intel Xeon).", "rev-vdW-DF2 test for spin in VASP, 5 runs (36 atoms): 834 to 6,182 s each on 16 vCPUs (AMD EPYC)."]}